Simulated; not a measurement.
{"formula": "Ca3Ga3TaSi2O14", "space_group": "P321", "property": "band gap", "method": {"name": "HSE06, without phonons or spin–orbit coupling, but for the values that name the coupling", "program": "dft", "known_error": "In our tests on 35 oxides of early transition metals to which it gave over 4 eV, HSE06's gap was always wider than the measured one, mostly an edge of absorption, by 1.0 eV on average."}, "notes": ["HSE06's band edges were sought on its k-mesh, at points where the ground state's bands lie at or near their edges, and where its own levels pointed to a narrower gap. So a place that symmetry doesn't fix is usually taken from those bands, and is only rough.", "The change that spin–orbit coupling makes to the gap is from HSE06 made self-consistent with it.", "Coordinates of k are in the reciprocal axes of the conventional cell."], "structure": {"cell": {"a": 8.105, "c": 4.978}, "sites": [["Ca", "3e", 0.4234, 0, 0], ["Ga", "3f", 0.7448, 0, 0.5], ["Ta", "1a", 0, 0, 0], ["Si", "2d", "1/3", "2/3", 0.5511], ["O", "2d", "1/3", "2/3", 0.2304], ["O", "6g", 0.0846, 0.2252, 0.2361], ["O", "6g", 0.1554, 0.679, 0.6903]], "relaxed_in": "r²SCAN", "starting_structure": "a measured one from the Crystallography Open Database"}, "values": {"band_gap_eV": 5.88, "gap_type": "indirect", "valence_top_at": "near k = (0, 0, 0.33)", "conduction_bottom_at": "Γ", "least_direct_gap_eV": 5.99, "least_direct_gap_at": "Γ", "band_gap_with_spin_orbit_eV": 5.87, "least_direct_gap_with_spin_orbit_eV": 5.97}, "ground_state": {"method": "r²SCAN", "program": "dft", "energy_above_hull_meV_per_atom": 4, "band_gap_eV": 4.76, "band_gap_with_spin_orbit_eV": 4.74, "magnetic_order": "none"}, "run_times": {"this_property": ["HSE06 single point with band energies, 2 runs (23 atoms): 45 s (16 k-points, bands at 1 k-point) and 92 s (36 k-points, bands at 5 k-points) on 16 vCPUs.", "HSE06+SOC single point with band energies (23 atoms, 16 k-points, bands at 1 k-point): 3.3 min on 32 vCPUs (Intel Xeon).", "Together these used 2.4 vCPU-hours."]}}